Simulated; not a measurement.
{"material": "amorphous Ta₅₆Pb₄₄ oxide", "family": "optical oxide films and glasses", "design": {"base": "Ta", "second": "Pb", "second_percent": 44, "third": null, "third_percent": 0, "fourth": null, "fourth_percent": 0}, "nominal_atomic_percent": {"O": 64.79, "Pb": 15.49, "Ta": 19.72}, "method": "One cell of this glass, which learned potentials quenched from the melt and DFT then relaxed. One cell's values scatter about the glass's. Springs kept the hot anions from pairing. So fast a quench leaves more disorder than a real glass has, and the composition may really crystallise or unmix. VASP then calculated the cells in r²SCAN+rVV10 at one k-point, without spin. A cell counts as relaxed if no force is over 0.15 eV/Å. A learned potential proposes how the ions follow a strain or a field, and directions in which it slides are pinned. That can leave one cell's modulus a fifth too high. The moduli are Voigt's averages, an upper bound. Neighbours are counted within 1.32 times the cation's usual distance to its three nearest anions, and their means are over the cations. The mean bond length averages each kind of bond's median. The formation energy is from the elements' crystals and molecules, whose runs had their own cutoff and k-meshes, with no correction. The electrons' responses are plain r²SCAN's. The spectrum is of independent electrons on a finer mesh, with the empty bands raised by HSE06's shift. Tauc's line is fitted where α is 30,000 to 200,000 per cm, and no gap is given where it ends well below the cells' lowest transitions. The index is at 633 nm, from ε∞ in a finite field, with that spectrum's dispersion.", "check_against_measurements": {"summary": "Against measurements on dense films and bulk glasses of oxides and oxynitrides, this method's mean error, and its root-mean-square error in a change, were: density 1% low and 5% (45 cases); Young's modulus 18% low and 21% (29 cases); index 1% high and 3% (34 cases); dielectric constant κ 3% low and 37% (76 cases); Tauc gap 13% low and 23% (31 cases, and 1 with no value). Over amorphous materials of all sorts, they were 1% high and 2% for 50 bond lengths, and 1% high and 13% for 53 coordination numbers. No formation energy or thermal conductivity was compared.", "properties": {"density": {"bar": "met", "least_change_taken_as_resolved": "12%"}, "Young's modulus": {"bar": "missed, with an error in a change of 21% (23% among films), against a bar of 11% and 64% for predicting no change", "least_change_taken_as_resolved": "26%"}, "refractive index": {"bar": "missed, with an error in a change of 4.1% among films, against a bar of 3.5% and 19% for predicting no change", "least_change_taken_as_resolved": "7%"}, "dielectric constant κ": {"bar": "missed, with an error in a change of 37% (45% among films), against a bar of 15% and 90% for predicting no change", "least_change_taken_as_resolved": "57%"}, "Tauc gap": {"bar": "missed, with an error in a change of 23%, against a bar of 9% and 39% for predicting no change", "least_change_taken_as_resolved": "26%"}, "mean bond length": {"bar": "missed, with an error in a change of 2.7% among films, against a bar of 2% and 22% for predicting no change", "least_change_taken_as_resolved": "4%"}, "mean coordination number": {"bar": "missed, with an error in a change of 13% (15% among films), against a bar of 10% and 69% for predicting no change", "least_change_taken_as_resolved": "17%"}}}, "atoms_in_the_cell": {"O": 65, "Pb": 15, "Ta": 20}, "density_g_per_cm3": 8.043, "youngs_modulus_gpa": 56.2, "mean_coordination": 5.571, "mean_bond_length_angstrom": 2.198, "formation_energy_ev_per_atom": -2.551, "bulk_modulus_gpa": 49.822, "shear_modulus_gpa": 21.418, "failures": [], "structure_from_the_learned_potential": {"cubic_cell_side_angstrom": 11.947, "positions_angstrom": {"O": [[6.055, 8.235, 3.897], [8.657, 11.766, 8.822], [3.877, 6.815, 0.373], [0.382, 3.573, 6.092], [9.98, 5.069, 5.584], [2.28, 3.695, 10.322], [11.504, 8.938, 10.984], [5.2, 11.426, 11.101], [9.019, 4.947, 11.733], [4.011, 11.433, 2.782], [4.261, 10.28, 8.329], [5.085, 5.149, 4.387], [3.963, 8.997, 10.821], [5.091, 9.773, 1.29], [6.605, 2.838, 3.149], [9.291, 2.292, 10.747], [10.67, 3.577, 8.507], [8.875, 0.664, 3.078], [1.88, 6.426, 9.852], [7.415, 2.164, 8.177], [2.8, 11.181, 0.206], [10.673, 8.49, 2.615], [0.068, 10.892, 1.407], [0.83, 1.804, 8.469], [1.778, 10.355, 9.975], [1.689, 8.785, 0.652], [4.162, 1.736, 0.613], [5.341, 4.092, 8.895], [1.229, 10.384, 6.507], [11.663, 0.698, 6.106], [6.434, 11.72, 6.956], [9.659, 1.95, 6.657], [3.611, 8.334, 2.723], [10.985, 10.488, 8.308], [4.042, 9.832, 5.136], [6.29, 3.442, 6.164], [11.407, 11.583, 10.905], [11.204, 5.788, 10.2], [10.72, 2.557, 4.194], [11.004, 8.926, 5.68], [1.336, 9.469, 3.728], [1.267, 4.137, 3.549], [6.91, 5.841, 7.128], [7.936, 1.261, 5.19], [4.022, 3.111, 2.898], [5.408, 1.207, 4.598], [5.404, 4.744, 1.345], [6.563, 6.326, 11.059], [9.084, 9.057, 9.899], [9.385, 11.393, 6.198], [8.306, 4.628, 9.151], [9.999, 7.096, 7.513], [0.052, 6.378, 4.937], [11.627, 3.484, 11.109], [10.948, 11.283, 4.151], [1.081, 5.543, 0.64], [6.243, 0.818, 1.648], [7.789, 6.252, 1.871], [3.476, 2.905, 5.556], [8.837, 11.504, 11.467], [10.468, 4.983, 2.913], [6.88, 3.208, 0.206], [6.543, 10.818, 3.612], [3.331, 0.771, 9.482], [8.774, 7.269, 4.603]], "Pb": [[4.232, 6.783, 10.039], [8.3, 4.935, 3.939], [1.347, 1.57, 10.684], [8.122, 7.078, 8.926], [10.794, 6.421, 1.135], [5.409, 6.901, 5.707], [3.432, 5.515, 2.511], [0.011, 7.724, 9.067], [7.232, 1.142, 10.548], [10.184, 0.937, 0.631], [2.067, 8.594, 5.567], [3.271, 2.879, 8.367], [8.036, 8.464, 2.769], [2.117, 2.107, 3.918], [4.213, 11.702, 6.543]], "Ta": [[5.11, 3.198, 4.724], [4.826, 9.679, 3.434], [11.581, 4.508, 4.402], [3.689, 10.887, 9.94], [0.761, 10.187, 11.568], [11.339, 10.681, 6.492], [6.938, 0.687, 3.52], [9.792, 10.703, 9.963], [7.19, 5.229, 0.395], [11.491, 2.415, 7.259], [9.935, 3.957, 10.241], [8.019, 0.623, 7.162], [10.303, 7.038, 5.688], [4.449, 11.767, 0.936], [6.879, 4.078, 7.934], [11.698, 9.959, 3.011], [9.911, 0.981, 4.802], [3.561, 8.587, 0.731], [0.988, 5.038, 10.837], [5.494, 2.81, 1.52]]}}, "structure_relaxed_by_dft": {"cubic_cell_side_angstrom": 11.705, "positions_angstrom": {"O": [[5.902, 7.938, 3.8], [8.527, 11.519, 8.768], [3.708, 6.518, 0.237], [0.48, 3.625, 5.973], [9.787, 4.974, 5.521], [2.436, 3.735, 10.186], [11.051, 8.991, 10.735], [5.133, 11.073, 10.788], [8.855, 4.889, 11.587], [3.84, 11.129, 2.669], [4.199, 9.834, 8.03], [4.88, 4.932, 4.353], [3.876, 8.74, 10.533], [4.97, 9.47, 1.204], [6.428, 2.708, 3.092], [9.157, 2.299, 10.518], [10.531, 3.695, 8.316], [8.74, 0.617, 3.009], [1.833, 6.361, 9.617], [7.296, 2.155, 8.148], [2.685, 10.944, 0.109], [10.43, 8.391, 2.563], [0.181, 10.793, 1.423], [0.953, 1.948, 8.347], [1.715, 10.049, 9.645], [1.531, 8.532, 0.518], [4.059, 1.668, 0.436], [5.289, 4.324, 8.7], [1.341, 10.214, 6.471], [11.512, 0.742, 6.059], [6.299, 11.447, 6.916], [9.475, 1.975, 6.576], [3.469, 8.024, 2.615], [10.762, 10.216, 8.23], [3.948, 9.53, 5.032], [5.886, 3.137, 6.198], [11.262, 11.537, 10.671], [10.993, 5.75, 10.127], [10.557, 2.536, 4.123], [10.904, 8.753, 5.611], [1.393, 9.199, 3.686], [1.24, 3.972, 3.357], [6.981, 5.527, 6.568], [7.754, 1.213, 5.119], [3.849, 2.912, 2.779], [5.231, 1.025, 4.492], [5.249, 4.666, 1.331], [6.437, 6.322, 10.8], [8.659, 8.823, 9.818], [9.244, 11.16, 6.143], [8.173, 4.699, 8.981], [9.679, 7.058, 7.456], [0.082, 6.305, 4.828], [11.5, 3.425, 10.895], [10.828, 11.078, 4.155], [1.121, 5.47, 0.764], [6.091, 0.737, 1.551], [7.588, 6.193, 1.865], [3.193, 2.632, 5.39], [8.768, 11.234, 11.438], [10.208, 4.938, 2.837], [6.753, 3.167, 0.162], [6.412, 10.5, 3.472], [3.352, 0.677, 9.104], [8.58, 7.221, 4.546]], "Pb": [[4.17, 6.559, 9.637], [8.012, 4.884, 3.965], [1.519, 1.647, 10.59], [7.679, 7.195, 8.647], [10.547, 6.387, 1.076], [5.281, 6.703, 5.63], [3.159, 5.361, 2.455], [11.692, 7.634, 8.868], [7.113, 1.093, 10.423], [10.096, 1.117, 0.662], [2.002, 8.296, 5.586], [3.242, 2.813, 8.069], [7.879, 8.4, 2.643], [1.918, 1.852, 3.688], [4.045, 11.439, 6.366]], "Ta": [[4.864, 3.006, 4.639], [4.687, 9.373, 3.325], [11.375, 4.468, 4.263], [3.637, 10.543, 9.598], [0.777, 10.117, 11.304], [11.198, 10.489, 6.444], [6.808, 0.628, 3.444], [9.614, 10.375, 9.939], [6.996, 5.192, 0.393], [11.335, 2.478, 7.13], [9.753, 4.006, 10.047], [7.877, 0.595, 7.116], [10.058, 6.916, 5.637], [4.387, 11.457, 0.853], [6.795, 4.021, 7.748], [11.545, 9.78, 2.977], [9.73, 0.977, 4.743], [3.412, 8.274, 0.638], [1.064, 4.979, 10.704], [5.332, 2.737, 1.429]]}}, "run_times": ["melt and quench on the learned potential PET-MAD-S 1.6 (with VASP's single points, to correct its pressure), 6 runs (100 to 102 atoms): 4,401 to 9,115 s each on 4 vCPUs (AMD EPYC, Intel Xeon).", "r²SCAN+rVV10 relaxation in VASP, 6 runs (100 to 102 atoms): 785 to 8,013 s each on 16 vCPUs (AMD EPYC, Intel Xeon).", "r²SCAN response to a field in VASP, 4 runs (100 to 102 atoms): 1,453 to 5,117 s each on 16 vCPUs (AMD EPYC, Intel Xeon).", "r²SCAN response to a field in VASP (again, by damped steps, as the Born charges had missed their sum rule), with no result, 2 runs: 3,576 to 7,231 s each on 16 vCPUs (AMD EPYC, Intel Xeon).", "r²SCAN+rVV10 force constants in VASP, 3 runs (100 to 102 atoms): 855 to 1,434 s each on 16 vCPUs (AMD EPYC).", "r²SCAN+rVV10 elastic constants in VASP, 6 runs (100 to 102 atoms): 1,108 to 1,982 s each on 16 vCPUs (AMD EPYC, Intel Xeon).", "HSE06 levels in VASP, 4 runs (100 to 102 atoms): 274 to 521 s each on 16 vCPUs (AMD EPYC, Intel Xeon).", "r²SCAN optical spectrum in VASP, 4 runs (100 to 102 atoms): 685 to 1,986 s each on 16 vCPUs (AMD EPYC, Intel Xeon).", "r²SCAN response to a field in VASP (again, by damped steps, as the Born charges had missed their sum rule), 2 runs (100 to 102 atoms): 3,986 to 4,474 s each on 16 vCPUs (AMD EPYC)."]}